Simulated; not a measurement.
{"formula": "InIrF6", "space_group": "C2/m", "property": "orbital make-up of the electronic states", "method": {"name": "r²SCAN+rVV10, with Löwdin's projections of the states", "program": "our DFT code", "known_error": "In our tests on 61 crystals, our DFT code and VASP agreed within 0.05 eV on a centre and 1 point on a share nine times in ten, but another choice of orbitals often changes a share by 10 to 60% of itself, and typically moves a centre by 0.1 eV, or by 0.3 for an early metal's d and 0.7 for a metal's p."}, "notes": ["Our DFT code projects the states on free atoms' orbitals, made orthogonal by Löwdin's method, and our own script averages over energy, so counts and shares are approximate.", "A shell's centre is the mean energy of the middle 80% of its filled states, over all its element's atoms, and its marks are the means around their 10% and 90% points. Its count includes its share of the bonds, so a formally empty shell has one too.", "What a shell has below the lowest energy that is counted, as in the 2s bands of N, O and F, is left out, so its count can be short.", "Energies are from the valence-band top, and states are counted down to −12 eV, or −17 for In 5s. A shell may have gaps between its marks, so its centre is a mean and needn't be a level. Weight in a distant band can pull a mark far out, and the centre too.", "The shares of the highest filled and the lowest empty state are means over any states that are degenerate with them. Those within 0.3 eV can differ, since a flatter band nearby can outweigh that state.", "The rest of the states lies in shells that aren't named, such as most elements' outer s, or in no orbital, as between the atoms. Most metals' empty p shells aren't projected on, so their neighbours' counts and shares take in part of that weight.", "These states are calculated without spin–orbit coupling, which would split In 5p and Ir 5d.", "The remaining notes are on the crystal's structure and ground state.", "In our tests on compounds of Rh, Ir, Pd, Pt or Au with oxygen or a halogen, the gap in r²SCAN+rVV10 was typically 30 to 50% narrower than HSE06's, which may itself be too wide.", "With spin–orbit coupling a gap in r²SCAN+rVV10 is usually too narrow, so it needn't be nearer the real one than the gap without."], "structure": {"cell": {"a": 5.175, "b": 8.023, "c": 5.163, "beta": 102.35}, "sites": [["In", "2a", 0, 0, 0], ["Ir", "2d", 0, 0.5, 0.5], ["F", "4i", 0.2193, 0, 0.7115], ["F", "8j", 0.2213, 0.3426, 0.7598]], "relaxed_in": "r²SCAN+rVV10", "starting_structure": "a calculated one from the Alexandria database"}, "values": {"filled_shells": {"In 5s": {"electrons_per_atom": 0.4, "centre_eV": -7.6, "lower_mark_eV": -8.4, "upper_mark_eV": -2.2}, "In 5p": {"electrons_per_atom": 0.5, "centre_eV": -6.37, "lower_mark_eV": -7.5, "upper_mark_eV": -3.6}, "Ir 5d": {"electrons_per_atom": 6.9, "centre_eV": -1.85, "lower_mark_eV": -7.0, "upper_mark_eV": -0.1}, "F 2p": {"electrons_per_atom": 5.5, "centre_eV": -5.26, "lower_mark_eV": -7.3, "upper_mark_eV": -3.8}}, "shares_within_0.3_eV_of_the_valence_band_top_percent": {"Ir 5d": 77, "F 2p": 21, "the rest": 1}, "shares_within_0.3_eV_of_the_conduction_band_bottom_percent": {"Ir 5d": 44, "In 5s": 26, "F 2p": 18, "In 5p": 1, "the rest": 11}, "shares_of_the_highest_filled_state_percent": {"Ir 5d": 77, "F 2p": 22}, "shares_of_the_lowest_empty_state_percent": {"In 5s": 46, "F 2p": 13, "Ir 5d": 12, "the rest": 30}}, "ground_state": {"method": "r²SCAN+rVV10", "program": "our DFT code", "energy_above_hull_meV_per_atom": 77, "magnetic_order": "none"}, "run_times": {"this_property": ["Our DFT code, r²SCAN+rVV10 single point with density of states (8 atoms, 180 k-points, 1,859-point k-mesh for the density of states): 13 s on 16 vCPUs (AMD EPYC)."]}}